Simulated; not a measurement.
{"formula": "HfTaIr", "space_group": "Pmmn", "property": "orbital make-up of the electronic states", "method": {"name": "r²SCAN, with Löwdin's projections of the states", "program": "our DFT code", "known_error": "In our tests on 61 crystals, our DFT code and VASP agreed within 0.05 eV on a centre and 1 point on a share nine times in ten, but another choice of orbitals often changes a share by 10 to 60% of itself, and typically moves a centre by 0.1 eV, or by 0.3 for an early metal's d and 0.7 for a metal's p."}, "notes": ["Our DFT code projects the states on free atoms' orbitals, made orthogonal by Löwdin's method, and our own script averages over energy, so counts and shares are approximate.", "A shell's centre is the mean energy of the middle 80% of its filled states, over all its element's atoms, and its marks are the means around their 10% and 90% points. Its count includes its share of the bonds, so a formally empty shell has one too.", "Energies are from the Fermi level, and states are counted down to −12 eV, or −17 for Hf 5d and Ta 5d. A shell may have gaps between its marks, so its centre is a mean and needn't be a level. Weight in a distant band can pull a mark far out, and the centre too.", "Densities of states are of both spins, and are converged to about 5%, except beside narrow peaks and in dips. Those at the Fermi level are averaged over about 0.1 eV, so beside a steep edge they take in its tail.", "The rest of the states lies in shells that aren't named, such as most elements' outer s, or in no orbital, as between the atoms. Most metals' empty p shells aren't projected on, so their neighbours' counts and shares take in part of that weight.", "These states are calculated without spin–orbit coupling, which would split Hf 5d, Ir 5d and Ta 5d."], "values": {"filled_shells": {"Hf 5d": {"electrons_per_atom": 3.0, "centre_eV": -2.58, "lower_mark_eV": -5.0, "upper_mark_eV": -0.4}, "Ta 5d": {"electrons_per_atom": 4.0, "centre_eV": -2.38, "lower_mark_eV": -4.9, "upper_mark_eV": -0.4}, "Ir 5d": {"electrons_per_atom": 7.9, "centre_eV": -3.45, "lower_mark_eV": -4.8, "upper_mark_eV": -1.7}}, "states_at_the_fermi_level_per_eV_per_atom": 0.68, "mean_states_per_eV_per_atom_in_ranges_from_the_fermi_level": {"−1.5 to 0 eV": 0.89, "−0.3 to 0 eV": 0.74, "0 to 0.3 eV": 0.74, "0 to 1.5 eV": 0.59}, "shares_at_the_fermi_level_percent": {"Ta 5d": 40, "Hf 5d": 27, "Ir 5d": 16, "the rest": 16}, "states_at_the_fermi_level_per_eV_per_atom_of_its_element": {"Hf 5d": 0.56, "Ta 5d": 0.82, "Ir 5d": 0.32}}, "structure": {"origin_choice": 2, "cell": {"a": 3.221, "b": 4.436, "c": 7.62}, "sites": [["Hf", "2a", 0.25, 0.25, 0.1452], ["Ta", "2b", 0.25, 0.75, 0.4923], ["Ir", "2a", 0.25, 0.25, 0.7852]], "relaxed_in": "r²SCAN", "starting_structure": "a calculated one from the Alexandria database"}, "ground_state": {"method": "r²SCAN", "program": "our DFT code", "energy_above_hull_meV_per_atom": 95, "magnetic_order": "none"}, "notes_on_the_results": {"notes": ["Within 1.5 eV of the Fermi level the density of states, per eV and atom and averaged over about 0.1 eV, is highest (1.16) at −1.40 eV. It stays above half of that from −1.78 to +0.42 eV, which reaches beyond those 1.5 eV. Within 1.5 eV of the Fermi level it is lowest (0.37) at +0.60 eV."]}, "run_times": {"this_property": ["Our DFT code, r²SCAN single point with density of states (6 atoms, 440 k-points, 2,700-point k-mesh for the density of states): 15 s on 16 vCPUs (AMD EPYC)."]}}